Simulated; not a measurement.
{"material": "amorphous Al₃₅Y₂₃B₂₁Si₂₁ oxide", "family": "silicate glasses and oxynitrides", "design": {"base": "Al", "second": "Y", "second_percent": 23, "third": "B", "third_percent": 21, "fourth": "Si", "fourth_percent": 21, "nitrogen": 0}, "nominal_atomic_percent": {"Al": 13.44, "B": 8.06, "O": 61.61, "Si": 8.06, "Y": 8.83}, "method": "One cell of this glass, which learned potentials quenched from the melt and DFT then relaxed. One cell's values scatter about the glass's. Springs kept the hot anions from pairing. So fast a quench leaves more disorder than a real glass has, and the composition may really crystallise or unmix. VASP then calculated the cells in r²SCAN+rVV10 at one k-point, without spin. A cell counts as relaxed if no force is over 0.15 eV/Å. A learned potential proposes how the ions follow a strain or a field, and directions in which it slides are pinned. That can leave one cell's modulus a fifth too high. The moduli are Voigt's averages, an upper bound. Neighbours are counted within 1.32 times the cation's usual distance to its three nearest anions, and their means are over the cations. The mean bond length averages each kind of bond's median. The formation energy is from the elements' crystals and molecules, whose runs had their own cutoff and k-meshes, with no correction. The electrons' responses are plain r²SCAN's. The spectrum is of independent electrons on a finer mesh, with the empty bands raised by HSE06's shift. Tauc's line is fitted where α is 30,000 to 200,000 per cm, and no gap is given where it ends well below the cells' lowest transitions. The index is at 633 nm, from ε∞ in a finite field, with that spectrum's dispersion.", "check_against_measurements": {"summary": "Against measurements on dense films and bulk glasses of oxides and oxynitrides, this method's mean error, and its root-mean-square error in a change, were: density 1% low and 5% (45 cases); Young's modulus 18% low and 21% (29 cases); index 1% high and 3% (34 cases); dielectric constant κ 3% low and 37% (76 cases); Tauc gap 13% low and 23% (31 cases, and 1 with no value). Over amorphous materials of all sorts, they were 1% high and 2% for 50 bond lengths, and 1% high and 13% for 53 coordination numbers. No formation energy or thermal conductivity was compared.", "properties": {"density": {"bar": "met", "least_change_taken_as_resolved": "12%"}, "Young's modulus": {"bar": "missed, with an error in a change of 21% (23% among films), against a bar of 11% and 64% for predicting no change", "least_change_taken_as_resolved": "26%"}, "refractive index": {"bar": "missed, with an error in a change of 4.1% among films, against a bar of 3.5% and 19% for predicting no change", "least_change_taken_as_resolved": "7%"}, "dielectric constant κ": {"bar": "missed, with an error in a change of 37% (45% among films), against a bar of 15% and 90% for predicting no change", "least_change_taken_as_resolved": "45%"}, "Tauc gap": {"bar": "missed, with an error in a change of 23%, against a bar of 9% and 39% for predicting no change", "least_change_taken_as_resolved": "26%"}, "mean bond length": {"bar": "missed, with an error in a change of 2.7% among films, against a bar of 2% and 22% for predicting no change", "least_change_taken_as_resolved": "4%"}, "mean coordination number": {"bar": "missed, with an error in a change of 13% (15% among films), against a bar of 10% and 69% for predicting no change", "least_change_taken_as_resolved": "17%"}}}, "atoms_in_the_cell": {"Al": 14, "B": 8, "O": 61, "Si": 8, "Y": 8}, "density_g_per_cm3": 3.402, "youngs_modulus_gpa": 118.715, "mean_coordination": 4.684, "mean_bond_length_angstrom": 1.888, "formation_energy_ev_per_atom": -3.186, "bulk_modulus_gpa": 94.344, "shear_modulus_gpa": 46.003, "failures": [], "structure_from_the_learned_potential": {"cubic_cell_side_angstrom": 10.552, "positions_angstrom": {"Al": [[2.759, 8.028, 7.474], [6.548, 9.274, 3.453], [7.316, 9.559, 0.293], [6.166, 4.521, 3.29], [4.645, 7.067, 4.547], [9.016, 8.168, 2.229], [3.266, 0.375, 3.776], [4.211, 8.673, 1.703], [2.737, 6.776, 10.174], [8.563, 3.508, 4.883], [5.87, 7.38, 9.892], [10.545, 4.241, 7.831], [6.479, 1.72, 4.836], [5.266, 0.742, 1.779]], "B": [[4.422, 10.21, 6.389], [1.055, 4.431, 0.029], [5.404, 7.772, 6.915], [2.395, 5.458, 4.532], [1.941, 9.49, 10.046], [4.163, 2.703, 3.267], [7.95, 4.873, 7.41], [5.29, 5.186, 10.247]], "O": [[10.256, 1.09, 10.249], [4.234, 10.415, 5.085], [1.493, 4.9, 3.661], [2.544, 0.115, 9.83], [2.667, 5.034, 5.782], [5.165, 1.687, 3.264], [5.3, 2.438, 5.93], [7.454, 2.634, 0.147], [10.43, 2.473, 7.374], [7.179, 10.5, 9.395], [9.413, 0.356, 7.362], [9.01, 9.585, 1.077], [10.498, 8.616, 3.133], [0.118, 0.582, 2.346], [8.998, 5.111, 3.997], [3.688, 1.819, 8.103], [3.821, 10.343, 2.163], [5.472, 7.97, 8.259], [5.635, 10.497, 6.992], [2.827, 6.311, 8.278], [10.145, 2.636, 4.827], [7.77, 4.446, 6.134], [6.356, 8.054, 5.978], [7.137, 3.133, 3.899], [2.909, 2.15, 3.458], [4.954, 3.916, 10.53], [7.263, 5.111, 2.018], [8.082, 1.873, 5.934], [1.6, 3.26, 0.473], [1.785, 10.157, 4.103], [10.048, 7.412, 8.793], [1.579, 5.676, 0.441], [8.628, 4.107, 8.33], [4.421, 4.307, 7.576], [6.48, 5.623, 9.817], [2.408, 8.371, 9.367], [7.674, 6.162, 7.666], [6.1, 2.496, 8.532], [1.82, 3.956, 7.964], [7.46, 7.822, 0.058], [5.127, 8.861, 0.175], [2.865, 7.676, 1.299], [5.893, 5.859, 4.396], [9.797, 3.964, 1.822], [5.077, 1.426, 0.214], [4.199, 7.381, 6.312], [5.051, 8.275, 3.256], [7.823, 8.096, 3.457], [10.353, 5.686, 6.836], [9.515, 6.533, 1.731], [4.503, 3.957, 3.026], [1.217, 7.956, 6.739], [9.196, 8.055, 6.303], [6.596, 10.163, 1.871], [9.906, 0.136, 4.943], [0.033, 4.462, 9.662], [4.429, 6.263, 10.411], [0.9, 9.364, 0.395], [6.909, 0.006, 4.55], [2.993, 6.607, 4.022], [3.471, 9.671, 7.26]], "Si": [[8.831, 5.103, 2.372], [5.97, 2.686, 10.19], [2.948, 4.943, 7.38], [0.264, 10.121, 3.736], [9.72, 1.456, 6.104], [10.362, 10.51, 0.817], [10.365, 7.32, 7.212], [4.854, 2.731, 7.428]], "Y": [[7.783, 9.808, 6.495], [1.317, 6.796, 2.437], [8.725, 6.064, 9.747], [7.904, 6.559, 5.366], [8.52, 1.799, 8.936], [1.68, 2.01, 9.112], [0.787, 2.933, 2.853], [4.782, 10.432, 9.014]]}}, "structure_relaxed_by_dft": {"cubic_cell_side_angstrom": 10.506, "positions_angstrom": {"Al": [[2.693, 7.976, 7.477], [6.567, 9.269, 3.523], [7.222, 9.604, 0.312], [6.057, 4.471, 3.303], [4.64, 7.103, 4.584], [8.759, 8.065, 1.943], [3.17, 0.245, 3.701], [4.243, 8.649, 1.726], [2.761, 6.73, 10.165], [8.511, 3.515, 4.845], [5.947, 7.357, 9.911], [0.023, 4.194, 7.735], [6.49, 1.683, 4.873], [5.25, 0.785, 1.822]], "B": [[4.287, 10.179, 6.389], [1.075, 4.434, 0.045], [5.375, 7.707, 6.92], [2.393, 5.492, 4.499], [1.926, 9.434, 10.034], [4.074, 2.625, 3.355], [7.929, 4.922, 7.34], [5.361, 5.172, 10.234]], "O": [[10.264, 1.099, 10.126], [4.06, 10.376, 5.098], [1.464, 4.97, 3.629], [2.516, 0.121, 9.844], [2.69, 5.028, 5.739], [5.114, 1.644, 3.334], [5.287, 2.428, 5.925], [7.518, 2.541, 0.138], [10.404, 2.407, 7.315], [7.163, 10.361, 9.237], [9.276, 0.32, 7.239], [8.92, 9.671, 0.996], [10.224, 8.571, 2.984], [0.165, 0.601, 2.29], [8.957, 5.086, 3.921], [3.713, 1.83, 8.129], [3.806, 10.322, 2.079], [5.607, 7.97, 8.246], [5.499, 10.46, 6.996], [2.782, 6.26, 8.278], [10.108, 2.683, 4.782], [7.728, 4.508, 6.067], [6.243, 7.985, 5.89], [7.072, 3.108, 3.88], [2.817, 2.033, 3.507], [5.036, 3.9, 0.02], [7.15, 5.048, 2.015], [8.083, 1.967, 5.882], [1.639, 3.273, 0.497], [1.824, 9.677, 3.755], [9.985, 7.458, 8.74], [1.544, 5.693, 0.459], [8.629, 4.116, 8.239], [4.435, 4.316, 7.573], [6.564, 5.625, 9.835], [2.433, 8.328, 9.353], [7.657, 6.203, 7.64], [6.135, 2.517, 8.498], [1.834, 3.9, 7.865], [7.514, 7.82, 0.277], [5.222, 8.843, 0.213], [2.916, 7.649, 1.288], [5.815, 5.833, 4.375], [9.688, 3.877, 1.743], [5.124, 1.404, 0.219], [4.143, 7.335, 6.388], [5.021, 8.328, 3.307], [7.71, 7.987, 3.327], [10.32, 5.675, 6.807], [9.433, 6.433, 1.615], [4.382, 3.891, 3.102], [1.195, 7.924, 6.667], [9.114, 8.037, 6.261], [6.587, 10.183, 1.936], [10.158, 0.204, 4.893], [0.089, 4.416, 9.579], [4.481, 6.245, 10.347], [0.86, 9.288, 0.393], [6.927, 10.466, 4.708], [2.991, 6.657, 4.027], [3.361, 9.628, 7.282]], "Si": [[8.74, 5.035, 2.299], [6.026, 2.656, 10.159], [2.953, 4.925, 7.332], [0.272, 9.992, 3.603], [9.686, 1.42, 6.002], [10.311, 10.496, 0.774], [10.296, 7.309, 7.15], [4.866, 2.737, 7.42]], "Y": [[7.585, 9.586, 6.933], [1.29, 6.94, 2.468], [8.81, 5.997, 9.703], [7.867, 6.579, 5.221], [8.538, 1.827, 8.803], [1.684, 2.022, 9.1], [0.772, 2.985, 2.849], [4.672, 10.375, 9.013]]}}, "run_times": ["melt and quench on the learned potential PET-MAD-S 1.6 (with VASP's single points, to correct its pressure), 6 runs (99 atoms): 4,478 to 8,270 s each on 4 vCPUs (AMD EPYC).", "r²SCAN+rVV10 relaxation in VASP, 6 runs (99 atoms): 296 to 944 s each on 16 vCPUs (AMD EPYC, Intel Xeon).", "r²SCAN response to a field in VASP, 4 runs (99 atoms): 849 to 1,207 s each on 16 vCPUs (AMD EPYC, Intel Xeon).", "r²SCAN+rVV10 force constants in VASP, 4 runs (99 atoms): 468 to 596 s each on 16 vCPUs (AMD EPYC, Intel Xeon).", "r²SCAN+rVV10 elastic constants in VASP, 6 runs (99 atoms): 414 to 1,186 s each on 16 vCPUs (AMD EPYC).", "HSE06 levels in VASP, 4 runs (99 atoms): 126 to 269 s each on 16 vCPUs (AMD EPYC, Intel Xeon).", "r²SCAN optical spectrum in VASP, 4 runs (99 atoms): 272 to 604 s each on 16 vCPUs (AMD EPYC, Intel Xeon)."]}